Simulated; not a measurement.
{"property": "adsorption energy beyond DFT", "adsorbate": "EtSH", "adsorbate_name": "ethanethiol", "adsorbate_formula": "C2H6S", "surface": "bare TiN(100)", "series": ["Adsorption of H2S and the thiols, RSH, on bare TiN(100), changing the group R", "Adsorption of ethyl compounds, EtX, on bare TiN(100), changing the head group X", "Adsorption of EtSH on the bare (100) faces of cubic nitrides and carbides, changing the compound", "Adsorption of EtSH on the metals, nitrides and oxides that meet in selective deposition, changing the surface"], "definition": "The energy of the slab with one adsorbate, less those of the relaxed clean slab and the free adsorbate, so that a negative one means binding. It has no zero-point, thermal or spin–orbit term.", "slab": "The slab was cut from the bulk crystal, with 4 atomic layers. The lowest 2 are held at the bulk's places. Its cell has 52 Ti and 52 N, and one adsorbate on one side, which is 0.86 per nm².", "structures": "A value beyond DFT is from single points on r²SCAN+rVV10's lattice and structures, and not at its own minimum. The structure with the adsorbate is the lowest found in which it stays whole, from poses that learned potentials proposed. Its S is bonded to 1 Ti of the surface.", "methods": {"RPA": "Exact exchange and the RPA's correlation on PBEsol's orbitals, with PAW, cutoffs of 570 eV for the orbitals and 200 eV for the response, and the DFT code's own corrections for that cutoff and for the mesh. It takes the whole slab, without spin, in a cell 24 Å high, with a shifted 2×2 mesh, and the free adsorbate in a box. The slab has Fermi–Dirac smearing of 0.1 eV.", "the functionals": "Plane-wave PAW DFT, with a dipole correction and Gaussian smearing of 0.2 eV, extrapolated to none. r²SCAN+rVV10 relaxed the slabs at a cutoff of 570 eV with a shifted 2×2 mesh, and their energies are single points with a Γ-centred 3×3 mesh. rev-vdW-DF2 and vdW-DF2 each relaxed the lowest structure and its references again, with no search of its own (so a looser form may be lower in it) and with the slab scaled to its own lattice, at 510 eV (570 for vdW-DF2). The free adsorbate is in a box, at Γ with 0.01 eV of smearing, relaxed from a conformer that the learned potential OrbMol chose. The DFT code's cutoffs are the middle of a smooth edge, and its single points have its search for lower electronic states. The slab's runs have no spin."}, "known_errors": {"beyond DFT": "This sort of face and adsorbate is unchecked against measurements. In tests of convergence alone, a finer mesh or a higher response cutoff moved the RPA by 0.01 eV (1%) on average.", "the functionals": "Against 5 measured energies of small molecules on RuO₂, IrO₂ and TiN, r²SCAN+rVV10 failed our check. It missed them by 0.47 eV on average (41% of their mean), mostly binding too strongly. The other methods' errors in the energies were 31% in rev-vdW-DF2, 17% in vdW-DF2 and 36% in RPBE. None of those adsorbates had S. Against the RPA on its own structures, on Cu, Ru, Mo and TiN, r²SCAN+rVV10 bound molecules more strongly by 0.42 eV on average (44%, in 38 cases), and atoms and radicals by 0.45 eV (12%, in 17). rev-vdW-DF2 did so by 21% and 13%. In 70 random cases, two searches that were at least as thorough as this one differed by over 0.05 eV in five (by up to 1.2 eV, or about 50%), and in a sixth only one of them found a minimum with the molecule whole. So a lower structure is missed in a few per cent or more. In 25 cases, 1.3 to 2 times the area moved the energy by 0.02 eV on average (1%), and 0.19 at most. On ten metallic faces two more held layers moved CO's and O's energies by 0.06 eV on average (2%), and by 0.13 at most. "}, "adsorption_energy_eV": {"RPA": -0.66, "r²SCAN+rVV10": -0.85, "rev-vdW-DF2": -0.76, "vdW-DF2": -0.64}, "agreement": "All the methods agree on the sign.", "structure": {"about": "In Å, from the slab's nearest atom, with z along the outward normal.", "cell_ang": [[10.77, 0.0, 0.0], [0.0, 10.77, 0.0], [0.0, 0.0, 27.0]], "adsorbate": ["C -0.15 -0.39 3.45", "C -1.58 -0.88 3.40", "S -1.62 -2.59 2.76", "H -0.11 0.66 3.71", "H 0.44 -0.96 4.18", "H 0.36 -0.52 2.48", "H -2.03 -0.88 4.39", "H -2.18 -0.26 2.73", "H -2.94 -2.81 2.94"], "nearest_atoms_of_the_slab": ["Ti 0.00 0.00 0.00", "N -2.08 -0.41 0.15", "Ti -1.66 -2.49 0.08", "N 0.43 -2.08 0.15", "N -3.74 -2.91 0.15", "N 2.07 0.41 0.16", "N -1.24 -4.58 0.15", "Ti -2.49 1.65 0.00", "Ti -4.15 -0.83 0.00", "Ti 2.48 -1.67 0.00", "N -0.42 2.07 0.16", "Ti -3.32 -4.98 0.00", "N -4.56 1.24 0.16"]}, "run_times": ["the RPA on PBEsol's orbitals, in the DFT code, 2 runs (104 to 113 atoms): 251 to 263 s each on one H200.", "the RPA on PBEsol's orbitals, for the free adsorbate, in the DFT code (9 atoms): 20 s on one H200."]}